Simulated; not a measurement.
{"formula": "RbGdFeO3", "space_group": "P2_1/m", "property": "effective masses", "method": {"name": "r²SCAN+U without spin–orbit coupling or phonons, as the bare bands' conductivity masses, averaged over each edge's carriers at 300 K", "program": "The DFT code and BoltzTraP2 26.3.1"}, "notes": ["A carrier's mass is the harmonic mean over directions.", "The distance to the next band is the least at one k-point, among the states within 0.1 eV of the edge.", "Spin–orbit coupling on its heavy atoms can change the masses markedly.", "The moments are held in their order, which a real crystal may have lost at 300 K. Another order, even of nearly the same energy, can halve or double a heavy mass.", "Values are capped at 50 mₑ. A heavier mass is only rough, and the interpolation's noise can make it far too light.", "These masses can depend strongly on the U, and with the same U two codes differed by a quarter in one of our tests. Real carriers in such a crystal may hop as small polarons, which are left out.", "The remaining notes are on the crystal's structure and ground state.", "In our tests on oxides, the gap in r²SCAN with a U missed measured ones by 0.5 eV on average, and was about as often too wide as too narrow.", "r²SCAN+U can choose the wrong magnetic order, or give one to a crystal that really has none.", "With a U, an order of the d orbitals can distort a crystal far more than it really does."], "caution": "Some of these results are doubtful; see the notes after them.", "values": {"electron_mass_mₑ": 0.61, "electron_masses_by_direction_mₑ": {"along b": 0.54, "at 27° from [101]": 0.64, "at 7° from [10−1]": 0.66}, "electron_density_of_states_mass_mₑ": 0.56, "effective_density_of_conduction_states_at_300_K_per_cm3": 1e+19, "distance_to_the_next_conduction_band_of_its_spin_eV": 0.09, "hole_mass_mₑ": 4.2, "hole_masses_by_direction_mₑ": {"along b": 2.3, "along a": 3.6, "normal to the ab plane": "over 50"}, "hole_density_of_states_mass_mₑ": 6.5, "effective_density_of_valence_states_at_300_K_per_cm3": 4.2e+20, "distance_to_the_next_valence_band_of_its_spin_eV": 0.16}, "structure": {"cell": {"a": 3.578, "b": 9.343, "c": 6.636, "beta": 105.52}, "sites": [["Rb", "2e", 0.2565, 0.25, 0.5174], ["Gd", "2a", 0, 0, 0], ["Fe", "2e", 0.5301, 0.25, 0.0536], ["O", "2e", 0.9434, 0.25, 0.8978], ["O", "4f", 0.3981, 0.569, 0.7919]], "relaxed_in": "r²SCAN+U (U = 2.5 eV on Fe)", "starting_structure": "a calculated one from the Open Quantum Materials Database"}, "ground_state": {"method": "r²SCAN+U", "program": "dft", "energy_above_hull_meV_per_atom": 186, "magnetic_order": "antiferromagnetic", "kind_of_order_is_decided_in_this_method": false}, "notes_on_the_results": {"notes": ["Holes: 2.28 mₑ along b, 3.57 along a and 1200 normal to the ab plane, with a harmonic mean of 4.17. Their density-of-states mass, with all bands and valleys, is 6.55 mₑ. At the edge's own wavevector, the next band of its spin lies 0.39 eV lower. Among the states within 0.1 eV of the edge, that vertical distance falls to about 0.16 eV.", "The magnetic cell is twice as large as the crystal's primitive cell. That folds the bands, so the next band can be the same one, brought from another wavevector.", "The remaining notes are on the crystal's structure and ground state.", "The crystal's structure is within 0.1 Å of space group Cmcm.", "The crystal's relaxation began in space group Cmcm with 12 atoms in the primitive cell, and didn't keep that symmetry.", "Started from a learned potential's guess instead, DFT relaxes the crystal into another form, with space group Cmcm and 18.02 Å³ per atom, which is 50 meV per atom lower, and which the energy above the hull doesn't count.", "The lowest calculated mixture of competing phases rests on the fitted energy of Fe, with which that metal's compounds are usually off by 0.1 eV for each of its atoms, and seldom by over 0.3. Alloys and other metal-rich compounds of Fe are left out in r²SCAN+U, and one of them might lower the mixture."], "on_the_method": {"known_error": "We have no test on magnets or on bands as narrow as its holes', whose masses depend strongly on the functional and the U, and whose real carriers often hop as small polarons."}}, "run_times": {"this_property": ["r²SCAN+U single point with band energies, 7 runs (24 atoms, 100 k-points, spin-polarised): from 12 s (bands at 1 k-point) to 3.0 min (bands at 320 k-points) on 16 vCPUs, summing to 9.2 min.", "BoltzTraP2, band interpolation and Boltzmann transport (24 atoms, 10 bands, 547 irreducible k-points): 29 s on 4 vCPUs (AMD EPYC).", "Together these used 2.5 vCPU-hours."]}}